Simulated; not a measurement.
{"formula": "BaCu4As2", "space_group": "Cmmm", "property": "orbital make-up of the electronic states", "method": {"name": "r²SCAN, with Löwdin's projections of the states", "program": "our DFT code", "known_error": "In our tests on 61 crystals, our DFT code and VASP agreed within 0.05 eV on a centre and 1 point on a share nine times in ten, but another choice of orbitals often changes a share by 10 to 60% of itself, and typically moves a centre by 0.1 eV, or by 0.3 for an early metal's d and 0.7 for a metal's p."}, "notes": ["Our DFT code projects the states on free atoms' orbitals, made orthogonal by Löwdin's method, and our own script averages over energy, so counts and shares are approximate.", "A shell's centre is the mean energy of the middle 80% of its filled states, over all its element's atoms, and its marks are the means around their 10% and 90% points. Its count includes its share of the bonds, so a formally empty shell has one too.", "Energies are from the Fermi level, and states are counted down to −12 eV, or −17 for Ba 5p, As 4s and As 4p. A shell may have gaps between its marks, so its centre is a mean and needn't be a level. Weight in a distant band can pull a mark far out, and the centre too.", "Densities of states are of both spins, and are converged to about 5%, except beside narrow peaks and in dips. Those at the Fermi level are averaged over about 0.1 eV, so beside a steep edge they take in its tail.", "The rest of the states lies in shells that aren't named, such as most elements' outer s, or in no orbital, as between the atoms. Most metals' empty p shells aren't projected on, so their neighbours' counts and shares take in part of that weight.", "The empty d shell of Ba is projected on for the shares, and not for the counts.", "The d shell of Ba is wide enough to take in part of the neighbours' states, so its weight at the Fermi level can be too high.", "These states are calculated without spin–orbit coupling, which would split Ba 5p."], "caution": "The crystal's structure or ground state is in some doubt; see the notes after the results.", "structure": {"cell": {"a": 4.06, "b": 15.39, "c": 4.138}, "sites": [["Ba", "2a", 0, 0, 0], ["Cu", "4i", 0, 0.3017, 0], ["Cu", "4j", 0, 0.2039, 0.5], ["As", "4j", 0, 0.38, 0.5]], "relaxed_in": "r²SCAN", "starting_structure": "a calculated one from the Alexandria database"}, "values": {"filled_shells": {"Ba 5p": {"electrons_per_atom": 6.0, "centre_eV": -13.88, "lower_mark_eV": -14.3, "upper_mark_eV": -13.0}, "Cu 3d": {"electrons_per_atom": 9.8, "centre_eV": -3.06, "lower_mark_eV": -4.4, "upper_mark_eV": -1.9}, "As 4s": {"electrons_per_atom": 1.7, "centre_eV": -11.17, "lower_mark_eV": -12.5, "upper_mark_eV": -5.5}, "As 4p": {"electrons_per_atom": 4.4, "centre_eV": -3.29, "lower_mark_eV": -5.8, "upper_mark_eV": -0.7}}, "states_at_the_fermi_level_per_eV_per_atom": 0.4, "mean_states_per_eV_per_atom_in_ranges_from_the_fermi_level": {"−1.5 to 0 eV": 0.47, "−0.3 to 0 eV": 0.39, "0 to 0.3 eV": 0.34, "0 to 1.5 eV": 0.25}, "shares_at_the_fermi_level_percent": {"As 4p": 44, "Cu 3d": 27, "Ba 5d": 11, "As 4s": 1, "the rest": 17}, "states_at_the_fermi_level_per_eV_per_atom_of_its_element": {"Ba 5d": 0.31, "Cu 3d": 0.19, "As 4s": 0.015, "As 4p": 0.61}}, "ground_state": {"method": "r²SCAN", "program": "our DFT code", "energy_above_hull_meV_per_atom": 18, "magnetic_order": "none"}, "notes_on_the_results": {"notes": ["Within 1.5 eV of the Fermi level the density of states, per eV and atom and averaged over about 0.1 eV, is highest (0.74) at the lower end of that range. Within 1.5 eV of the Fermi level it is lowest (0.19) at the upper end of that range.", "The remaining notes are on the crystal's structure and ground state.", "Learned potentials relaxed some other structures of this formula and put them higher, and DFT didn't calculate them, so one may still be lower."]}, "run_times": {"this_property": ["Our DFT code, r²SCAN single point with density of states, 2 runs (7 atoms, 9×9×9 k-mesh, 4,624-point k-mesh for the density of states): 28 s each on 16 vCPUs (AMD EPYC).", "Of these, the runs added for the analysis of the shells (methods run: r²SCAN) used 7.5 vCPU-minutes.", "Of these, the runs added for the analysis of the Fermi level (methods run: r²SCAN) used 7.5 vCPU-minutes.", "A calculation may also rest on runs that weren't added for it."]}}